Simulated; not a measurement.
{"formula": "C20H8F6O6", "space_group": "P-1", "property": "effective masses", "method": {"name": "r²SCAN+rVV10 without spin–orbit coupling or phonons, as the bare bands' conductivity masses, averaged over each edge's carriers at 300 K", "program": "The DFT code and BoltzTraP2 26.3.1", "known_error": "We have no test on crystals of molecules or on bands as narrow as its electrons', whose masses depend strongly on the functional, and whose real carriers often hop as small polarons."}, "notes": ["A carrier's mass is the harmonic mean over directions.", "The distance to the next band is the least at one k-point, among the states within 0.1 eV of the edge.", "Values are capped at 50 mₑ. A heavier mass is only rough, and the interpolation's noise can make it far too light.", "Coordinates of k are in the reciprocal axes of the conventional cell.", "The remaining notes are on the crystal's structure and ground state.", "In a crystal of molecules, the gap in r²SCAN+rVV10 was typically 35 to 45% narrower than by G₀W₀ in our tests."], "structure": {"cell": {"a": 5.034, "b": 7.099, "c": 13.093, "alpha": 96.38, "beta": 97.75, "gamma": 109.96}, "sites": [["C", "2i", 0.0211, 0.3015, 0.3674], ["C", "2i", 0.0264, 0.1017, 0.6788], ["C", "2i", 0.1215, 0.0645, 0.9882], ["C", "2i", 0.1635, 0.0495, 0.2807], ["C", "2i", 0.173, 0.843, 0.59], ["C", "2i", 0.191, 0.2519, 0.3019], ["C", "2i", 0.1925, 0.0423, 0.6157], ["C", "2i", 0.273, 0.4734, 0.1831], ["C", "2i", 0.3392, 0.1795, 0.9666], ["C", "2i", 0.403, 0.6819, 0.0587], ["H", "2i", 0.0489, 0.259, 0.6984], ["H", "2i", 0.3036, 0.8016, 0.5392], ["H", "2i", 0.261, 0.7599, 0.0806], ["H", "2i", 0.2826, 0.561, -0.0076], ["O", "2i", 0.0212, 0.4391, 0.1553], ["O", "2i", 0.3883, 0.3955, 0.2602], ["O", "2i", 0.4908, 0.5933, 0.1462], ["F", "2i", 0.0482, 0.4964, 0.3892], ["F", "2i", 0.3272, 1.001, 0.2178], ["F", "2i", 0.3855, 0.1869, 0.5775]], "relaxed_in": "r²SCAN+rVV10", "starting_structure": "a measured one from the Crystallography Open Database"}, "values": {"electron_mass_mₑ": 9.3, "electron_masses_by_direction_mₑ": {"at 3° from [110]": 3.4, "at 17° from [1−10]": 33, "normal to the ab plane": "over 50"}, "electron_density_of_states_mass_mₑ": 9.7, "effective_density_of_conduction_states_at_300_K_per_cm3": 7.6e+20, "conduction_bottom_at": "zone-boundary point k = (0, 0.5, 0)", "distance_to_the_next_conduction_band_eV": 0.46, "hole_mass_mₑ": 2.2, "hole_masses_by_direction_mₑ": {"at 22° from [110]": 0.98, "along [1−10]": 2.8, "normal to the ab plane": "over 50"}, "hole_density_of_states_mass_mₑ": 2.7, "effective_density_of_valence_states_at_300_K_per_cm3": 1.1e+20, "valence_top_at": "zone-boundary point k = (−0.5, 0.5, 0.5)", "distance_to_the_next_valence_band_eV": 0.1}, "ground_state": {"method": "r²SCAN+rVV10", "program": "dft", "energy_above_hull_meV_per_atom": 408, "magnetic_order": "none"}, "notes_on_the_results": {"notes": ["Electrons, whose edge lies at the zone-boundary point k = (0, 0.5, 0): 3.44 mₑ at 3° from [110], 33.3 at 17° from [1−10] and 1100 normal to the ab plane, with a harmonic mean of 9.32. Their density-of-states mass, with all bands and valleys, is 9.69 mₑ. At the edge's own wavevector, the next band lies 0.95 eV higher. Among the states within 0.1 eV of the edge, that vertical distance falls to about 0.46 eV.", "Holes, whose edge lies at the zone-boundary point k = (−0.5, 0.5, 0.5): 0.98 mₑ at 22° from [110], 2.78 along [1−10] and 150 normal to the ab plane, with a harmonic mean of 2.17. Their density-of-states mass, with all bands and valleys, is 2.72 mₑ. At the edge's own wavevector, the next band lies 0.23 eV lower. Among the states within 0.1 eV of the edge, that vertical distance falls to about 0.10 eV.", "The remaining notes are on the crystal's structure and ground state.", "Its volume ends 6% smaller than in the measured structure from which it began. The calculation leaves out thermal and zero-point expansion."]}, "run_times": {"this_property": ["r²SCAN+rVV10 single point with band energies, 5 runs (40 atoms, 24 k-points): from 17 s to 47 s (both of those: bands at 320 k-points) on 16 vCPUs, summing to 2.1 min.", "BoltzTraP2, band interpolation and Boltzmann transport (40 atoms, 7 bands, 502 irreducible k-points): 7 s on 4 vCPUs (AMD EPYC).", "Together these used 34 vCPU-minutes."]}}